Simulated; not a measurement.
{"formula": "BaGeTeO6", "space_group": "P-31c", "property": "phonon spectrum", "method": {"name": "harmonic phonons by finite displacements in r²SCAN", "program": "The DFT code for the forces and phonopy 4.13 for the interpolation, with our own scripts for the force constants and sums", "known_error": "In our tests of r²SCAN on insulators without moments, the highest optical frequency at Γ, without any longitudinal shift, was typically 1.3% from the measured one (91 crystals) and the entropy at 298 K 1.2% (62), with nine in ten within about 6 and 4%, but one soft polar mode was 30% too low."}, "notes": ["The force constants are from frozen waves at 4 distinct wavevectors, on a superlattice that is at least 10 Å across.", "The LO–TO splitting is from Born charges and ε∞ found by perturbation theory with r²SCAN.", "The optical frequencies at Γ are without the shift of the longitudinal modes.", "The sums over the modes are given whether or not the crystal survives to each temperature, and leave out anharmonicity and thermal expansion.", "An instability between the calculated wavevectors could be missed, as could a weak one to a uniform strain.", "The Debye temperature is that of a Debye spectrum with the same mean frequency, and can lie far from the usual one, which rests on the sound waves.", "The dispersion's lines are in the reciprocal axes of the conventional cell, and run from Γ up to the wave that doubles the primitive cell. A point with * is interpolated, which is least sure for the lowest branches, and can make a real mode imaginary. At ζ = 0 the longitudinal modes have their shift for that direction.", "The values leave out spin–orbit coupling.", "The remaining notes are on the crystal's structure and ground state.", "The gap in r²SCAN is typically 20 to 30% too narrow, by our tests."], "structure": {"cell": {"a": 5.11, "c": 11.698}, "sites": [["Ba", "2b", 0, 0, 0], ["Ge", "2c", "1/3", "2/3", 0.25], ["Te", "2d", "2/3", "1/3", 0.25], ["O", "12i", 0.0039, 0.3886, 0.1572]], "relaxed_in": "r²SCAN", "starting_structure": "a calculated one from the Alexandria database"}, "values": {"has_imaginary_modes": false, "highest_frequency_cm-1": 734, "optical_frequencies_at_gamma_cm-1": [58, 58, 76, 76, 93, 93, 102, 126, 156, 180, 181, 214, 214, 220, 220, 284, 288, 293, 302, 316, 316, 320, 320, 347, 347, 348, 348, 442, 442, 450, 450, 520, 520, 523, 523, 569, 584, 584, 592, 592, 600, 656, 657, 659, 700, 700, 705, 705, 712, 712, 733], "highest_longitudinal_frequency_at_gamma_cm-1": 734, "frequencies_at_zone_boundary_cm-1": {"A": [36, 36, 36, 36, 66, 66, 87, 87, 87, 87, 166, 166, 181, 181, 217, 217, 217, 217, 286, 286, 298, 298, 318, 318, 318, 318, 348, 348, 348, 348, 446, 446, 446, 446, 522, 522, 522, 522, 588, 588, 588, 588, 601, 601, 656, 656, 702, 702, 702, 702, 712, 712, 734, 734], "M": [52, 60, 67, 76, 81, 89, 107, 107, 126, 137, 140, 147, 212, 219, 227, 230, 232, 236, 260, 262, 270, 272, 278, 281, 295, 296, 371, 376, 381, 385, 458, 467, 492, 498, 515, 519, 544, 545, 589, 604, 611, 614, 616, 619, 649, 651, 667, 668, 701, 704, 713, 714, 714, 717], "L": [64, 64, 71, 71, 78, 78, 106, 106, 133, 133, 144, 144, 216, 216, 227, 227, 235, 235, 261, 261, 271, 271, 280, 280, 296, 296, 374, 374, 383, 383, 463, 463, 495, 495, 517, 517, 544, 544, 599, 599, 610, 610, 617, 617, 651, 651, 667, 667, 704, 704, 713, 713, 715, 715]}, "dispersion_cm-1": {"(ζ, 0, 0)": {"ζ = 0": [0, 0, 0, 58, 58, 76, 76, 93, 102, 108, 125, 156, 180, 181, 214, 214, 220, 220, 284, 288, 293, 302, 316, 320, 320, 344, 347, 348, 348, 362, 442, 450, 450, 458, 520, 523, 523, 569, 584, 585, 592, 592, 600, 653, 656, 657, 659, 700, 705, 705, 711, 712, 724, 733], "ζ = 1/4*": [38, 55, 64, 76, 77, 83, 90, 103, 109, 120, 138, 154, 172, 173, 221, 223, 224, 226, 277, 277, 279, 284, 310, 312, 316, 320, 360, 362, 369, 373, 454, 463, 468, 472, 517, 518, 559, 569, 577, 593, 595, 595, 601, 640, 653, 662, 666, 679, 702, 703, 712, 713, 720, 722], "ζ = 1/2": [52, 60, 67, 76, 81, 89, 107, 107, 126, 137, 140, 147, 212, 219, 227, 230, 232, 236, 260, 262, 270, 272, 278, 281, 295, 296, 371, 376, 381, 385, 458, 467, 492, 498, 515, 519, 544, 545, 589, 604, 611, 614, 616, 619, 649, 651, 667, 668, 701, 704, 713, 714, 714, 717]}, "(ζ, ζ, 0)": {"ζ = 0": [0, 0, 0, 58, 58, 76, 76, 93, 102, 108, 125, 156, 180, 181, 214, 214, 220, 220, 284, 288, 293, 302, 316, 320, 320, 344, 347, 348, 348, 362, 442, 450, 450, 458, 520, 523, 523, 569, 584, 585, 592, 592, 600, 653, 656, 657, 659, 700, 705, 705, 711, 712, 724, 733], "ζ = 1/3*": [71, 71, 75, 75, 107, 113, 121, 121, 131, 131, 147, 147, 209, 209, 217, 217, 229, 229, 244, 244, 254, 254, 312, 315, 323, 323, 332, 332, 387, 395, 468, 471, 506, 506, 513, 519, 532, 532, 603, 603, 605, 619, 619, 624, 645, 645, 668, 668, 705, 705, 708, 712, 714, 714], "ζ = 1/2": [52, 60, 67, 76, 81, 89, 107, 107, 126, 137, 140, 147, 212, 219, 227, 230, 232, 236, 260, 262, 270, 272, 278, 281, 295, 296, 371, 376, 381, 385, 458, 467, 492, 498, 515, 519, 544, 545, 589, 604, 611, 614, 616, 619, 649, 651, 667, 668, 701, 704, 713, 714, 714, 717]}, "(0, 0, ζ)": {"ζ = 0": [0, 0, 0, 58, 58, 76, 76, 93, 93, 102, 156, 171, 180, 181, 214, 214, 220, 220, 287, 288, 293, 302, 316, 316, 320, 320, 347, 347, 348, 348, 442, 442, 450, 450, 520, 520, 523, 523, 585, 585, 592, 592, 600, 601, 656, 657, 700, 700, 705, 705, 711, 712, 733, 734], "ζ = 1/4*": [19, 19, 35, 51, 51, 81, 81, 91, 91, 91, 160, 170, 180, 181, 215, 215, 219, 219, 287, 287, 295, 301, 317, 317, 320, 320, 348, 348, 348, 348, 443, 443, 449, 449, 520, 520, 523, 523, 586, 586, 591, 591, 600, 601, 656, 656, 701, 701, 704, 704, 712, 712, 733, 734], "ζ = 1/2": [36, 36, 36, 36, 66, 66, 87, 87, 87, 87, 166, 166, 181, 181, 217, 217, 217, 217, 286, 286, 298, 298, 318, 318, 318, 318, 348, 348, 348, 348, 446, 446, 446, 446, 522, 522, 522, 522, 588, 588, 588, 588, 601, 601, 656, 656, 702, 702, 702, 702, 712, 712, 734, 734]}}, "density_of_states": {"bin_width_cm-1": 40, "percent_of_modes": [0, 8, 9, 5, 3, 9, 6, 7, 5, 5, 0, 5, 6, 3, 5, 7, 7, 11, 1]}, "mean_frequency_cm-1": 385, "mean_frequency_by_element_cm-1": {"Ba": 96, "Ge": 278, "Te": 259, "O": 473}, "debye_temperature_of_the_mean_frequency_K": 739, "widest_gap_cm-1": 46, "branch_groups": [{"branches": 30, "range_cm-1": [0, 396], "kinetic_energy_percent": {"O": 46, "Ba": 20, "Ge": 17, "Te": 16}}, {"branches": 4, "range_cm-1": [442, 506], "kinetic_energy_percent": {"O": 89}}, {"branches": 20, "range_cm-1": [512, 734], "kinetic_energy_percent": {"O": 93}}], "zero_point_energy_meV_per_atom": 71.7, "vibrational_free_energy_meV_per_atom": {"50 K": 71, "100 K": 70, "200 K": 60, "298 K": 44, "600 K": -41, "1000 K": -208}, "vibrational_entropy_J_per_K_mol_atoms": {"50 K": 1.8, "100 K": 5.4, "200 K": 12.8, "298 K": 19.3, "600 K": 33.9, "1000 K": 45.9}, "isochoric_heat_capacity_J_per_K_mol_atoms": {"50 K": 3.4, "100 K": 7.5, "200 K": 14.1, "298 K": 18.3, "600 K": 22.8, "1000 K": 24.1}, "isochoric_specific_heat_at_298_K_J_per_g_K": 0.379, "mean_on_site_force_constant_N_per_m": {"Ba": 90, "Ge": 425, "Te": 765, "O": 245}, "rms_displacement_along_one_axis_at_298_K_Å": {"Ba": 0.092, "Ge": 0.07, "Te": 0.066, "O": 0.088}, "rms_displacement_along_one_axis_at_0_K_Å": {"Ba": 0.038, "Ge": 0.035, "Te": 0.03, "O": 0.055}, "rms_displacement_by_axis_at_298_K_Å": {"Ba": {"c": 0.075, "perpendicular to c": 0.099}, "Ge": {"c": 0.081, "perpendicular to c": 0.063}, "Te": {"c": 0.076, "perpendicular to c": 0.06}, "O": {"c": 0.093, "perpendicular to c": 0.085}}}, "ground_state": {"method": "r²SCAN", "program": "dft", "energy_above_hull_meV_per_atom": 0, "magnetic_order": "none"}, "notes_on_the_results": {"notes": ["The zone's boundary is listed only where a wave doubles the cell. The softest mode there has 31% of its kinetic energy on Te, 28% on Ba, 23% on O and 18% on Ge, and moves the atoms mostly perpendicular to c."]}, "run_times": {"this_property": ["r²SCAN single point (18 atoms, 72 k-points): 17 s on 4 vCPUs (AMD EPYC).", "r²SCAN single point, 47 runs: from 8 s (18 atoms, 72 k-points) to 25 s (36 atoms, 36 k-points) on 16 vCPUs (AMD EPYC), summing to 12 min.", "r²SCAN DFPT permittivity and Born charges with their ground state (18 atoms, 48 k-points, further k-points of its own for the field's response): 23 s on 16 vCPUs (AMD EPYC).", "phonopy, phonon spectrum and thermal properties from given force constants (18 atoms): 5 s on 4 vCPUs (AMD EPYC).", "phonopy, phonon density of states from given force constants (18 atoms): 3 s on 4 vCPUs (AMD EPYC).", "phonopy, phonon dispersion from given force constants (18 atoms): 1 s on 4 vCPUs (AMD EPYC).", "Together these used 3.4 vCPU-hours."]}}